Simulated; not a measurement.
{"formula": "LaPt3Si", "space_group": "P4mm", "property": "optical response and colour of a metal", "method": {"name": "r²SCAN", "program": "dft", "known_error": "In our tests on 21 metals, its reflectance near 633 nm missed the measured one by 4 percentage points in the median, but by 19 to 28 in copper, TiN and AuAl₂, and in an earlier test by 38 in VN."}, "notes": ["The spectrum is that of independent particles, without local fields or spin–orbit coupling. The free electrons' damping isn't calculated, but taken as 0.1 eV. The transitions between bands are smeared by 0.1 eV, and their lifetimes, which would smooth peaks and dips, are left out.", "A reflectance is a flat surface's at normal incidence, and the colour is that of its mirror reflection in daylight. They and ε are means over polarisations. The film is free-standing and has that mean ε, and the sunlight is AM1.5G. The sphere is far smaller than the wavelength, and a value for a range is a mean over photon energy.", "r²SCAN misplaces the f levels of La, so the transitions from or to them are unreliable.", "The lowest plasmon is taken as the first energy at which ε₁ rises through zero with an ε₂ under 2, or under 5 if that zero is sharp. The strongest peak of energy loss can lie far higher. Over 8 eV ε₁ often grazes zero, so the plasmon can be many eV wide, and another zero could have counted. Its energy hasn't been tested against measurement."], "values": {"unscreened_plasma_energy_of_free_electrons_eV": 4.4, "least_unscreened_plasma_energy_over_polarisations_eV": 3.98, "polarisation_of_plasmon_and_onset": "along c", "lowest_plasmon_eV": 13.98, "interband_onset_eV": null, "reflectance_percent": {"450 nm": 48, "550 nm": 51, "633 nm": 57, "650 nm": 60}, "permittivity_at_633_nm": {"ε1": -4.8, "ε2": 16}, "interband_ε2": {"0.5 eV": 29, "0.75 eV": 36, "1 eV": 36, "1.25 eV": 31, "1.5 eV": 35, "2 eV": 16, "3 eV": 13, "5 eV": 6.7}, "plasmonic_quality_−ε1/ε2_at_633_nm": 0.29, "colour_CIELAB": {"L*": 77, "a*": 2, "b*": 3, "C*": 4}, "sunlight_absorbed_by_an_opaque_piece_percent": 42, "daylight_through_a_10_nm_film_percent": 28, "width_of_hyperbolic_range_eV": 0.0, "absorption_of_a_small_sphere_in_water_um2_per_um3": {"400 to 700 nm": 17, "700 to 1350 nm": 4.5}, "mean_interband_ε2_from_800_to_2500_nm": 34}, "structure": {"cell": {"a": 4.137, "c": 5.475}, "sites": [["La", "1a", 0, 0, 0], ["Pt", "1b", 0.5, 0.5, 0.1403], ["Pt", "2c", 0.5, 0, 0.496], ["Si", "1b", 0.5, 0.5, 0.7174]], "relaxed_in": "r²SCAN", "starting_structure": "a calculated one from the Materials Project"}, "ground_state": {"method": "r²SCAN", "program": "dft", "energy_above_hull_meV_per_atom": 0, "magnetic_order": "none"}, "notes_on_the_results": {"notes": ["The free electrons' plasma energy is 4.40 eV (4.0 across c and 5.1 along c). The plasmon is given for light polarised along c, where the crystal conducts best. That polarisation's ε₁ first rises through zero at 2.10 eV, but with an ε₂ of 9.6 that is too damped to count as a plasmon. The lowest zero that is sharp, or has little loss, is the plasmon at 13.98 eV.", "Up to 8 eV, the mean ε₂ of the transitions between bands has a local peak of 38 at 0.9 eV. For light polarised along c, the ε₂ of the transitions between bands is already over 1 at 0.3 eV, the lowest energy that is looked at, so no onset is given. A clear window, in which it stays under 1 just above the plasmon, is looked for only where the plasmon lies under 5 eV.", "At 633 nm, depending on the polarisation, it reflects 59% across c and 52% along c, a contrast of 7 points.", "The absorption of a small sphere of it in water has no strong, clear peak between 0.5 and 5 eV, but rises to 63 μm² per μm³ by 5 eV. The sphere's plasmon needs ε₁ near −3.5 and a small ε₂.", "From 4.85 eV to 6.50 eV, ε₁ is negative for one polarisation and positive for another, and that is the widest of several such stretches. But to count as hyperbolic it has to be larger in size than ε₂ in both, and no such range is 0.05 eV wide. Within that stretch it comes nearest at 6.08 eV, where ε is −1.1 + 5.7i across c and 0.68 + 6.7i along c."]}, "run_times": {"this_property": ["r²SCAN single point with independent-particle optics (5 atoms, 640 k-points, 55 empty bands, k·p interpolation between the k-points): 12 min on 4 vCPUs (AMD EPYC)."]}}